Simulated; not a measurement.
{"title": "A matched pair for the selective deposition of Ru: Ru(tmm)(CO)₃, with AcOH as the inhibitor, on Ru(0001) and on ZrO₂", "precursor": "Ru(tmm)(CO)₃ [tricarbonyl(trimethylenemethane)ruthenium]", "inhibitor": "AcOH [acetic acid]", "co-reactant": "H₂ [hydrogen]", "series": ["Selective deposition: Ru(tmm)(CO)₃ [tricarbonyl(trimethylenemethane)ruthenium], after each inhibitor, on two surfaces. The first is bare Ru(0001), and the second is hydroxylated monoclinic ZrO₂(-111), with 4.5 bridging OH per nm²", "Selective deposition: Ru(tmm)(CO)₃ [tricarbonyl(trimethylenemethane)ruthenium], after AcOH [acetic acid], on two surfaces. The first is bare Ru(0001), and the second is each member in turn"], "method": "Plane-wave PAW DFT, on periodic slabs. Learned potentials quenched any glass and proposed the poses and paths, and r²SCAN+rVV10 refined the lowest, so it gives the structures, bond lengths and charges. The other functionals' energies are single points on those structures, with hybrids only where the slab has a gap. A lower pose or path may exist, and only a few sorts of first reaction were searched. On a layer those were up to three sorts at what is left of the surface, and one attack on the inhibitor.", "known_errors": "Such calculations failed our test of whether they predict a measured selectivity. A kinetic rule, which we fixed beforehand, turned their energies into a call of growth on one surface, on the other, or with no selectivity. It was right for 22 of 50 published cases (44%), where always saying “no selectivity” is right for 25. Of the 25 selective cases it got 6 and had 3 backwards, and it called 9 of the other 25 selective. Where all the functionals agreed it was right for 19 of 38. On 24 further cases it got 11, as does that same guess. This tests the slabs, the energies and that rule together, and says nothing of any one energy's accuracy. The simpler comparisons of rates that are given here weren't tested themselves, and neither they nor the methods' agreement should be read as a forecast of whether or where a film grows. Each surface is one small, ideal patch, which is taken to stay as it is. A rate is that of the most reactive site that was found, however scarce, so a face with few such sites can seem as reactive as one with many. Steps, grain boundaries, dirt, later reactions, the precursor's decomposition in the gas and the growth of nuclei are left out, so a ratio of first steps' rates isn't a film's selectivity. This method's transition states missed our check against measurements: r²SCAN+rVV10 put 18 of 19, mostly of small molecules on silicon and metals, lower against the gas than experiments do, and was off by 0.38 eV on average (76% of their mean size, or 3.7 decades in a rate at 250 °C), and rev-vdW-DF2 by 0.30 eV (59%). A second check judged r²SCAN+rVV10's mean errors by pass marks that we fixed beforehand. Its measurements are mostly of small molecules, and its desorptions mostly of weakly bound ones, near 200 K. The 55 free-energy barriers to desorption from metals were 22% off, mostly too high, which passes, but is no better than guessing one value for all (rev-vdW-DF2 was 30% off, mostly too low, and misses). Without Au and Ag r²SCAN+rVV10's error is 32%, which would miss. The 31 on bare oxides and graphite were 18% off, which passes (rev-vdW-DF2 was 29% off, and misses). The 20 prefactors of desorption were 1.5 decades off, mostly too high, which only just passes, but is no better than guessing one value for all. The 16 free-energy barriers to a first reaction on metals were 26% off, mostly too low, which misses (rev-vdW-DF2 was 26% off, mostly too low, and misses). The 14 free-energy barriers to a layer's decomposition on metals were 51% off, mostly too high, which misses, and is no better than guessing one value for all (rev-vdW-DF2 was 50% off, and misses). The worst was four times too high, in a perfect layer that left its fragments no free site, and 3 more layers gave no value. The 10 chances that a precursor reacts at a collision were 4.2 decades off, too high in 8, which misses, and is no better than guessing one value for all (rev-vdW-DF2 was 4.0 decades off, too high in 8, and misses). About half of those references are our estimates from the dose that saturates a face, whereas the calculation is for its best site. The 12 chances that H₂ or CH₄ reacts at a collision with a metal were 1.6 decades off, too high in 12, which passes (rev-vdW-DF2 was 1.0 decades off, too high in 10, and passes). The 43 full layers' densities were 27% off, which misses. On metals the outcome was right for 42 of 43 molecules that react on heating, and 18 of 27 that leave whole, which misses. Another 5 of its slowest cases hadn't ended. No rate was checked for a precursor of Mo, Ru or Hf, on a native oxide, or for any precursor on a layer.", "definitions": "Energies are electronic ones, in eV, with no zero-point term. A binding energy, a top and a reaction energy count from the surface and the molecule apart, and are negative where they lie lower. A reaction's top is its highest saddle, or what stands in for one, and its products may lie higher still. Its barrier is that top above the whole molecule's bound state, as it's given. No barrier was searched between that state and the gas or a path's start, so the desorption barrier is taken as the binding's size. A reaction's values are those of the site where its path was followed, and its product may lie lower at another. A table of the fastest reaction's rates takes each method's own fastest at each temperature. But on a layer each reaction's way in from the gas was followed too, and gives the top where it's the harder step. A layer's loss counts from the intact layer, with any co-reactant apart. It's that of one of the better-held molecules, so a weaker one may go sooner, and the last ones later. A method that has no value for it is given r²SCAN+rVV10's in the fates. Those and the uptakes are a freshly dosed layer's, before any co-reactant. A star marks what is bound to the surface, and ·H a molecule or ligand that has taken up a hydrogen.", "rates": {"about": "Rates are by transition-state theory, from each named method's energies on r²SCAN+rVV10's structures, with a value for each temperature. The spread is the range of the methods' logarithms. rev-vdW-DF2 and optB88-vdW are close kin, so their agreement shows little. Gases are ideal, with their translation, rigid rotation, symmetry number and spin. Calculated vibrations are r²SCAN+rVV10's harmonic ones, of the whole molecule and of the surface's light atoms that it engages. A small imaginary one counts as real, and any under 50 cm⁻¹ is raised to that. Estimated vibrations come from a rule of ours, which turns a gas's rigid motions into soft vibrations and is fitted to calculated ones, so their prefactors are only typical ones. On 919 calculated states, most of them outside that fit, it misses the free energy's thermal part by 12% on average (about 13-fold in a rate at 280 °C), and by far more with bulky ligands, so it's shifted to match a like calculated state where there is one. For a bulky precursor that is bonded or reacting on an insulator's layer, that shift instead comes from fits of ours to how tightly its structure is held, made on about 4,000 calculated states. With each face left out in turn, they miss those states' thermal part by 5% on average (about threefold in a rate at 250 °C). They're less sure in the most crowded states, and at a top that is no saddle. On a conductor's layer the same fits are used, and are less sure, since they were made on insulators. They're corrected there by half of their mean miss on the clean face, for that precursor or else for others. Every site is taken to cover 0.2 nm², to match the calculated one, to ignore its neighbours and to trap each molecule that strikes it while it's empty. Desorption follows from that by detailed balance. “At once” marks a constant over kT/h, about 10¹³ s⁻¹, where this theory fails and no spread is given. A reaction's rate is how fast an unreacted site is converted for good, if that were its only reaction. A product can fall back until its by-product leaves, or until a further step uses it up, which is assumed to take a second. Only the time that a site spends unreacted is counted, so a rate can exceed that step's. A reaction with no barrier, whose product lies below the bound molecule, is taken straight from the gas, with no wait as that molecule, so its rate is an upper limit. A layer's group that leaves as a molecule counts as lost only once it's in the gas. An H atom that splits off an arriving molecule on a metal is assumed not to return. The rate includes the wait for a molecule, so it can't exceed the collisions, and methods that all reach that limit may still differ on the barrier. Tunnelling, other conformers and a weakly bound molecule's free gliding are left out, so the spread isn't the whole error. These are single steps on an ideal face, and not rates of growth.", "celsius": [150, 250, 350], "pressures_Pa": {"precursor": 10, "inhibitor": 100, "co-reactant": 100}}, "surfaces": {"Ru(0001)": {"is": "bare Ru(0001)", "work_function_eV": {"r²SCAN+rVV10": 5.15}}, "ZrO₂": {"is": "hydroxylated monoclinic ZrO₂(-111), with 4.5 bridging OH per nm²", "note": "Every OH bridges two Zr, whereas half of those on the like face of HfO₂ are terminal, so the two differ in their sites as well as their cation.", "slab's_band_edges_from_the_vacuum_eV": {"r²SCAN+rVV10": {"highest_filled": -6.52, "lowest_empty": -2.09}, "HSE06-D3(BJ)": {"highest_filled": -7.22, "lowest_empty": -1.67}}}}, "precursor_on_the_clean_surfaces": {"Ru(0001)": {"cell": "1.01 nm², 64 atoms before the gas, 3×3 k-points and 540 eV", "doubts": ["Some of these results are doubtful; see the notes after them."], "whole_molecule": {"held_by": "10 bonds between its C and the face's Ru, 3 bonds between its Ru and the face's Ru and 1 bond between its O and the face's Ru", "shortest_distances_Å": {"its C to the face's Ru": 2.0, "its Ru to the face's Ru": 2.66, "its O to the face's Ru": 2.19}, "its_most_stretched_bond": "Ru–C, by 61%", "bader_charge_of_the_bound_molecule_e": -1.39, "binding_energy_eV": {"r²SCAN+rVV10": -4.17, "rev-vdW-DF2": -3.54, "optB88-vdW": -3.2, "spread": "0.97 eV (23%)"}, "vibrations": "calculated", "desorption": {"log10_prefactor_per_second_at_250_C": 18.9, "log10_rate_constant_per_second": {"r²SCAN+rVV10": [-32.3, -22.5, -15.8], "rev-vdW-DF2": [-24.7, -16.3, -10.7], "optB88-vdW": [-20.7, -13.1, -8.0], "spread": [11.6, 9.4, 7.8]}}}, "fastest_reaction_by_r²SCAN+rVV10_at_250_C": {"equation": "Ru(tmm)(CO)₃ → C₇H₅O₃Ru* + H*, by C–H scission", "doubts": ["Its top is the highest structure on the lowest way through all that DFT's search calculated, and may be no true saddle.", "Some of these results are doubtful; see the notes after them."], "sort": "scission of one of its C–H bonds", "lengths_at_its_top_Å": {"C–H, parting": 1.57}, "bader_charge_of_the_gas's_atoms_at_its_end_e": -1.74, "barrier_eV": {"r²SCAN+rVV10": 0.26, "rev-vdW-DF2": 0.26, "optB88-vdW": 0.31, "spread": "0.05 eV (19%)"}, "top_eV": {"r²SCAN+rVV10": -3.91, "rev-vdW-DF2": -3.27, "optB88-vdW": -2.89, "spread": "1.02 eV (26%)"}, "reaction_energy_eV": {"r²SCAN+rVV10": -4.55, "rev-vdW-DF2": -3.88, "optB88-vdW": -3.49, "spread": "1.06 eV (23%)"}, "vibrations": "calculated", "log10_prefactor_per_second_at_250_C": 13.1, "notes_on_the_results": {"doubts": ["An approximate top stands in for its transition state, so its rate is rough."]}}, "log10_rate_of_the_fastest_reaction_per_site_per_second": {"r²SCAN+rVV10": [4.2, 4.2, 4.1], "rev-vdW-DF2": [4.2, 4.2, 4.1], "optB88-vdW": [4.2, 4.2, 4.1], "spread": [0.0, 0.0, 0.0]}, "other_reactions": [{"equation": "Ru(tmm)(CO)₃ → Ru(tmm)(CO)₂* + CO*", "doubts": ["Some of these results are doubtful; see the notes after them."], "r²SCAN+rVV10": {"reaction_energy_eV": -4.26}, "notes_on_the_results": {"doubts": ["At 250 °C its product mostly falls back.", "Its top has no imaginary vibration among the atoms that were moved, so it's very flat, or needs more of the face to move.", "Its reaction energy is that of a lower form of the product, to which no way was calculated."]}}], "notes_on_the_results": {"doubts": ["The bound molecule has a bond far longer than in the gas (Ru–C, by 61%), so it's only loosely called whole. Its binding, and the barriers that count from it, are those of a molecule that has already opened or partly come apart."]}}, "ZrO₂": {"cell": "1.33 nm², 126 atoms before the gas, 1×1 k-points and 540 eV", "whole_molecule": {"held_by": "1 bond between its O and the face's Zr", "shortest_distances_Å": {"its O to the face's Zr": 2.66}, "bader_charge_of_the_bound_molecule_e": -0.01, "binding_energy_eV": {"r²SCAN+rVV10": -0.78, "rev-vdW-DF2": -0.59, "optB88-vdW": -0.81, "HSE06-D3(BJ)": -0.89, "ωB97M-V": -0.82, "spread": "0.30 eV (38%)"}, "vibrations": "calculated", "desorption": {"log10_prefactor_per_second_at_250_C": 17.4, "log10_rate_constant_per_second": {"r²SCAN+rVV10": [9.4, 11.0, 12.0], "rev-vdW-DF2": [11.8, 12.9, "at once"], "optB88-vdW": [9.1, 10.7, 11.8], "HSE06-D3(BJ)": [8.2, 10.0, 11.2], "ωB97M-V": [8.9, 10.6, 11.7], "spread": [3.6, 2.9, null]}}}, "fastest_reaction_by_r²SCAN+rVV10_at_250_C": {"equation": "O–H* + Ru(tmm)(CO)₃ → O–Ru(CO)₃(tmm·H)*", "doubts": ["Some of these results are doubtful; see the notes after them."], "sort": "addition of the face's O–H to its tmm ligand and its Ru", "lengths_at_its_top_Å": {"O–H, parting": 0.97, "H–C, forming": 2.13, "Ru–O, forming": 2.7}, "bader_charge_of_the_gas's_atoms_at_its_end_e": 0.59, "barrier_eV": {"r²SCAN+rVV10": 1.01, "rev-vdW-DF2": 0.97, "optB88-vdW": 0.93, "HSE06-D3(BJ)": 1.07, "ωB97M-V": 1.27, "spread": "0.34 eV (34%)"}, "top_eV": {"r²SCAN+rVV10": 0.22, "rev-vdW-DF2": 0.39, "optB88-vdW": 0.13, "HSE06-D3(BJ)": 0.19, "ωB97M-V": 0.44, "spread": "0.31 eV (141%)"}, "reaction_energy_eV": {"r²SCAN+rVV10": -0.71, "rev-vdW-DF2": -0.53, "optB88-vdW": -0.81, "HSE06-D3(BJ)": -0.79, "ωB97M-V": -0.65, "spread": "0.28 eV (39%)"}, "vibrations": "calculated", "log10_prefactor_per_second_at_250_C": 13.1, "notes_on_the_results": {"doubts": ["By r²SCAN+rVV10 at 250 °C its product mostly falls back, so its rate rests on the assumed further step, and would be higher if that is quicker.", "A path with a saddle 0.37 eV lower was passed over, for its poorer product or its other stages.", "Its reaction energy is that of a lower form of the product, to which no way was calculated."]}}, "log10_rate_of_the_fastest_reaction_per_site_per_second": {"r²SCAN+rVV10": [-6.0, -7.5, -7.0], "rev-vdW-DF2": [-8.2, -9.2, -8.8], "optB88-vdW": [-4.9, -6.5, -6.4], "HSE06-D3(BJ)": [-4.6, -6.3, -7.0], "ωB97M-V": [-6.9, -8.0, -6.8], "spread": [3.6, 2.9, 2.4]}, "other_reactions": [{"equation": "Ru(tmm)(CO)₃ → RuC₇H₆O₃*, with new covalent bonds", "doubts": ["Some of these results are doubtful; see the notes after them."], "r²SCAN+rVV10": {"reaction_energy_eV": -0.58}, "notes_on_the_results": {"doubts": ["At 250 °C its product mostly falls back.", "Its reaction energy is that of a lower form of the product, to which no way was calculated."]}}, {"equation": "Ru(tmm)(CO)₃ → Ru(tmm)(CO)₂* + CO", "r²SCAN+rVV10": {"reaction_energy_with_the_by_product_in_the_gas_eV": 0.45}}]}}, "inhibitor_on_the_clean_surfaces": {"Ru(0001)": {"cell": "1.01 nm², 64 atoms before the gas, 3×3 k-points and 540 eV", "whole_molecule": {"held_by": "1 bond between its O and the face's Ru", "shortest_distances_Å": {"its O to the face's Ru": 2.15}, "its_most_stretched_bond": "O–H, by 4%", "bader_charge_of_the_bound_molecule_e": -0.04, "binding_energy_eV": {"r²SCAN+rVV10": -1.11, "rev-vdW-DF2": -0.92, "optB88-vdW": -0.95, "spread": "0.19 eV (17%)"}, "vibrations": "calculated", "desorption": {"log10_prefactor_per_second_at_250_C": 16.7, "log10_rate_constant_per_second": {"r²SCAN+rVV10": [4.2, 6.6, 8.2], "rev-vdW-DF2": [6.4, 8.4, 9.7], "optB88-vdW": [6.1, 8.1, 9.5], "spread": [2.2, 1.8, 1.5]}}}, "fastest_reaction_by_r²SCAN+rVV10_at_250_C": {"equation": "AcOH → OAc* + H*, by O–H scission", "doubts": ["Some of these results are doubtful; see the notes after them."], "sort": "scission of its O–H bond", "lengths_at_its_top_Å": {"O–H, parting": 1.25}, "bader_charge_of_the_gas's_atoms_at_its_end_e": -0.89, "barrier_eV": {"r²SCAN+rVV10": 0.39, "rev-vdW-DF2": 0.41, "optB88-vdW": 0.44, "spread": "0.05 eV (13%)"}, "top_eV": {"r²SCAN+rVV10": -0.72, "rev-vdW-DF2": -0.51, "optB88-vdW": -0.51, "spread": "0.21 eV (29%)"}, "reaction_energy_eV": {"r²SCAN+rVV10": -2.26, "rev-vdW-DF2": -1.93, "optB88-vdW": -1.94, "spread": "0.33 eV (15%)"}, "vibrations": "calculated and estimated", "log10_prefactor_per_second_at_250_C": 12.8, "notes_on_the_results": {"doubts": ["Its reaction energy is that of a lower form of the product, to which no way was calculated."]}}, "log10_rate_of_the_fastest_reaction_per_site_per_second": {"r²SCAN+rVV10": [5.5, 5.5, 5.4], "rev-vdW-DF2": [5.5, 5.5, 5.4], "optB88-vdW": [5.5, 5.5, 5.4], "spread": [0.0, 0.0, 0.0]}, "other_reactions": [{"equation": "AcOH → C₂H₃O₂* + H*, by C–H scission", "doubts": ["Some of these results are doubtful; see the notes after them."], "r²SCAN+rVV10": {"reaction_energy_eV": -1.68}, "notes_on_the_results": {"doubts": ["Its reaction energy is that of a lower form of the product, to which no way was calculated."]}}]}, "ZrO₂": {"cell": "1.33 nm², 126 atoms before the gas, 1×1 k-points and 540 eV", "doubts": ["Some of these results are doubtful; see the notes after them."], "whole_molecule": {"held_by": "1 bond between its O and the face's Zr and 1 hydrogen bond between its H and the face's O", "shortest_distances_Å": {"its O to the face's Zr": 2.22, "its H to the face's O": 1.36}, "its_most_stretched_bond": "O–H, by 13%", "bader_charge_of_the_bound_molecule_e": -0.03, "binding_energy_eV": {"r²SCAN+rVV10": -1.53, "rev-vdW-DF2": -1.36, "optB88-vdW": -1.48, "HSE06-D3(BJ)": -1.56, "ωB97M-V": -1.49, "spread": "0.20 eV (13%)"}, "vibrations": "calculated", "desorption": {"log10_prefactor_per_second_at_250_C": 17.1, "log10_rate_constant_per_second": {"r²SCAN+rVV10": [-0.8, 2.6, 4.9], "rev-vdW-DF2": [1.2, 4.2, 6.3], "optB88-vdW": [-0.1, 3.2, 5.4], "HSE06-D3(BJ)": [-1.2, 2.3, 4.7], "ωB97M-V": [-0.3, 3.1, 5.3], "spread": [2.4, 1.9, 1.6]}}}, "fastest_reaction_by_r²SCAN+rVV10_at_250_C": {"equation": "OH* + AcOH → OAc* + H₂O", "doubts": ["Some of these results are doubtful; see the notes after them."], "sort": "condensation of its O–H with the face's O–H group", "reaction_energy_with_the_by_product_in_the_gas_eV": {"r²SCAN+rVV10": -1.11, "rev-vdW-DF2": -1.0, "optB88-vdW": -1.07, "HSE06-D3(BJ)": -1.2, "ωB97M-V": -1.16, "spread": "0.20 eV (18%)"}, "desorption_barrier_of_the_by_product_eV": {"r²SCAN+rVV10": 0.59, "rev-vdW-DF2": 0.48, "optB88-vdW": 0.52, "HSE06-D3(BJ)": 0.47, "ωB97M-V": 0.52, "spread": "0.12 eV (20%)"}, "vibrations": "calculated", "notes_on_the_results": {"doubts": ["No barrier was found on the path to its product, so its rate is an upper limit."]}}, "log10_rate_of_the_fastest_reaction_per_site_per_second": {"r²SCAN+rVV10": [5.5, 5.5, 5.4], "rev-vdW-DF2": [5.5, 5.5, 5.4], "optB88-vdW": [5.5, 5.5, 5.4], "HSE06-D3(BJ)": [5.5, 5.5, 5.4], "ωB97M-V": [5.5, 5.5, 5.4], "spread": [0.0, 0.0, 0.0]}, "other_reactions": [{"equation": "AcOH → OAc* + H*, by O–H scission", "r²SCAN+rVV10": {"reaction_energy_eV": -1.54}, "notes_on_the_results": {"doubts": ["No barrier was found.", "At 250 °C its product mostly falls back."]}}], "notes_on_the_results": {"doubts": ["The face has rearranged under the bound molecule, in that 1 of its Zr–O bonds parted. The binding includes that, and no barrier to it was searched for."]}}}, "inhibitor_layers": {"Ru(0001)": {"form": "a layer of C₂H₃O₂ from AcOH, held by O–Ru bonds (AcOH → C₂H₃O₂* + ½ H₂)", "molecules_in_the_cell": 12, "molecules_per_nm2": 7.6, "height_Å": 4.6, "bonds_to_the_face": {"O–Ru": {"for_each_molecule": 2.0, "mean_Å": 2.08}}, "share_of_the_face_hidden_from_above": 0.99, "widest_opening_from_above_Å": 0.4, "widest_opening_with_one_missing_Å": 2.1, "energy_of_adding_the_first_eV": {"r²SCAN+rVV10": -1.55, "rev-vdW-DF2": -1.35, "optB88-vdW": -1.44, "spread": "0.20 eV (13%)"}, "loss_by_heat": {"equation": "C₂H₃O₂* → C₂H₃O* + O*", "doubts": ["An acid's layer on a metal may also decompose by C–H scission, which wasn't searched, and so may go far sooner than this.", "Some of these results are doubtful; see the notes after them."], "top_eV": {"r²SCAN+rVV10": 2.78, "rev-vdW-DF2": 2.71, "optB88-vdW": 2.79, "spread": "0.08 eV (3%)"}, "reaction_energy_eV": {"r²SCAN+rVV10": 2.07, "rev-vdW-DF2": 2.01, "optB88-vdW": 2.04, "spread": "0.06 eV (3%)"}, "vibrations": "calculated and estimated", "log10_rate_of_crossing_its_top_per_molecule_per_second": {"r²SCAN+rVV10": [-19.1, -12.9, -8.7], "rev-vdW-DF2": [-18.3, -12.3, -8.2], "optB88-vdW": [-19.3, -13.0, -8.8], "spread": [1.0, 0.7, 0.6]}, "notes_on_the_results": {"doubts": ["By r²SCAN+rVV10 at 250 °C its product mostly falls back, so its rate of crossing is an upper limit on its decomposing by this path.", "In C₂H₃O₂* → C₂H₃O* + O* nothing was followed to the gas. Its products lie where the path ended, which may be far above their lowest places. So the molecule may decompose nearly as fast as it crosses that top."]}}, "loss_by_H₂": {"equation": "C₂H₃O₂* + H₂ → AcOH + H*", "doubts": ["Some of these results are doubtful; see the notes after them."], "reaction_energy_with_the_by_product_in_the_gas_eV": {"r²SCAN+rVV10": 1.78, "rev-vdW-DF2": 1.55, "optB88-vdW": 1.76, "spread": "0.23 eV (13%)"}, "vibrations": "calculated", "notes_on_the_results": {"doubts": ["This is of H₂'s binding. The face has rearranged under the bound molecule, in that 1 of its Ru–O bonds parted. The binding includes that, and no barrier to it was searched for."]}}}, "ZrO₂": {"form": "a layer of C₂H₃O₂ from AcOH, held by O–Zr bonds, in place of some of the face's OH (AcOH + OH* → C₂H₃O₂* + H₂O)", "molecules_in_the_cell": 6, "molecules_per_nm2": 4.5, "height_Å": 3.0, "bonds_to_the_face": {"O–Zr": {"for_each_molecule": 2.5, "mean_Å": 2.29}, "C–Zr": {"for_each_molecule": 0.2, "mean_Å": 2.72}}, "share_of_the_face_hidden_from_above": 0.72, "widest_opening_from_above_Å": 3.2, "widest_opening_with_one_missing_Å": 4.3, "energy_of_adding_the_first_eV": {"r²SCAN+rVV10": -1.11, "rev-vdW-DF2": -1.0, "optB88-vdW": -1.07, "HSE06-D3(BJ)": -1.19, "ωB97M-V": -1.16, "spread": "0.19 eV (17%)"}, "loss_by_H₂": {"equation": "C₂H₃O₂* + H₂ → AcOH + H*", "doubts": ["Where a top has no imaginary vibration, its softest one is taken as the reaction's.", "Some of these results are doubtful; see the notes after them."], "note": "In r²SCAN+rVV10 its top is crossed far faster than this, and the rate is set by the escape of what leaves.", "reaction_energy_with_the_by_product_adsorbed_eV": {"r²SCAN+rVV10": 0.94, "rev-vdW-DF2": 0.92, "optB88-vdW": 0.96, "HSE06-D3(BJ)": 0.81, "ωB97M-V": 1.04, "spread": "0.23 eV (24%)"}, "reaction_energy_with_the_by_product_in_the_gas_eV": {"r²SCAN+rVV10": 2.31, "rev-vdW-DF2": 2.12, "optB88-vdW": 2.34, "HSE06-D3(BJ)": 2.11, "ωB97M-V": 2.35, "spread": "0.24 eV (10%)"}, "vibrations": "calculated", "notes_on_the_results": {"doubts": ["Its top has no imaginary vibration among the atoms that were moved, so it's very flat, or needs more of the face to move.", "The layer is crowded, in that its weakest molecule gains 0.8 eV less than a lone one in r²SCAN+rVV10. Any one molecule's loss can relieve that, so a fast loss may only thin the layer."]}}}}, "precursor_on_a_full_layer": {"Ru(0001)": {"cell": "1.57 nm², with 184 atoms in the slab and its layer, 2×2 k-points and a cutoff of 540 eV", "whole_molecule": {"held_by": "no bond or hydrogen bond, going by distances", "shortest_distances_Å": {"its O to an inhibitor's H": 2.69}, "height_of_its_Ru_above_the_undisturbed_layer's_highest_heavy_atom_Å": 4.0, "bader_charge_of_the_bound_molecule_e": -0.01, "binding_energy_eV": {"r²SCAN+rVV10": -0.39, "rev-vdW-DF2": -0.3, "optB88-vdW": -0.48, "spread": "0.18 eV (46%)"}, "vibrations": "estimated", "desorption": {"log10_rate_constant_per_second": {"r²SCAN+rVV10": ["at once", "at once", "at once"], "rev-vdW-DF2": ["at once", "at once", "at once"], "optB88-vdW": ["at once", "at once", "at once"]}}}, "fastest_reaction_by_r²SCAN+rVV10_at_250_C": {"equation": "[C₂H₃O₂]* + Ru(tmm)(CO)₃ → [C₂H₃O₂]Ru(tmm)(CO)₂* + CO, where the inhibitor's group is in square brackets", "doubts": ["Some of these results are doubtful; see the notes after them."], "sort": "an attack at a lone pair of the inhibitor's O", "lengths_at_its_top_Å": {"Ru–C, parting": 2.69, "Ru–O, forming": 2.68}, "barrier_eV": {"r²SCAN+rVV10": 2.38, "rev-vdW-DF2": 2.35, "optB88-vdW": 2.26, "spread": "0.12 eV (5%)"}, "reaction_energy_with_the_by_product_in_the_gas_eV": {"r²SCAN+rVV10": 1.54, "rev-vdW-DF2": 1.6, "optB88-vdW": 1.37, "spread": "0.23 eV (15%)"}, "desorption_barrier_of_the_by_product_eV": {"r²SCAN+rVV10": 0.13, "rev-vdW-DF2": 0.12, "optB88-vdW": 0.18, "spread": "0.06 eV (46%)"}, "vibrations": "estimated", "log10_prefactor_per_second_at_250_C": 12.8, "notes_on_the_results": {"doubts": ["Its saddle wasn't followed down to the reactants and the products."]}}, "log10_rate_of_the_fastest_reaction_per_site_per_second": {"r²SCAN+rVV10": [-24.2, -19.8, -16.7], "rev-vdW-DF2": [-24.9, -20.3, -17.2], "optB88-vdW": [-21.7, -17.7, -15.0], "spread": [3.2, 2.6, 2.2]}}, "ZrO₂": {"cell": "1.33 nm², with 156 atoms in the slab and its layer, 1×1 k-points and a cutoff of 540 eV", "not_searched": ["The layer leaves no site for addition of the face's O–H to its tmm ligand and its Ru.", "The clean face's reaction Ru(tmm)(CO)₃ → RuC₇H₆O₃*, with new covalent bonds wasn't searched here."], "whole_molecule": {"held_by": "bonding of its O to the face's Zr", "shortest_distances_Å": {"its O to the face's Zr": 2.6}, "height_of_its_Ru_above_the_undisturbed_layer's_highest_heavy_atom_Å": 1.4, "bader_charge_of_the_bound_molecule_e": -0.01, "binding_energy_eV": {"r²SCAN+rVV10": -0.76, "rev-vdW-DF2": -0.59, "optB88-vdW": -0.89, "HSE06-D3(BJ)": -0.77, "ωB97M-V": -0.83, "spread": "0.30 eV (39%)"}, "vibrations": "estimated", "desorption": {"log10_prefactor_per_second_at_250_C": 17.1, "log10_rate_constant_per_second": {"r²SCAN+rVV10": [9.3, 10.8, 11.8], "rev-vdW-DF2": [11.3, 12.4, "at once"], "optB88-vdW": [7.6, 9.5, 10.7], "HSE06-D3(BJ)": [9.2, 10.7, 11.7], "ωB97M-V": [8.5, 10.1, 11.2], "spread": [3.7, 2.9, null]}}}, "fastest_reaction_by_r²SCAN+rVV10_at_250_C": {"equation": "[C₂H₃O₂]* + Ru(tmm)(CO)₃ → [C₂H₃O₂]Ru(tmm)(CO)₂* + CO, where the inhibitor's group is in square brackets", "sort": "an attack at a lone pair of the inhibitor's O", "lengths_at_its_top_Å": {"Ru–C, parting": 2.85, "Ru–O, forming": 2.69}, "barrier_eV": {"r²SCAN+rVV10": 2.11, "rev-vdW-DF2": 2.12, "optB88-vdW": 2.02, "HSE06-D3(BJ)": 2.14, "ωB97M-V": 1.89, "spread": "0.25 eV (12%)"}, "reaction_energy_with_the_by_product_in_the_gas_eV": {"r²SCAN+rVV10": 1.41, "rev-vdW-DF2": 1.59, "optB88-vdW": 1.24, "HSE06-D3(BJ)": 1.41, "ωB97M-V": 0.99, "spread": "0.60 eV (43%)"}, "desorption_barrier_of_the_by_product_eV": {"r²SCAN+rVV10": 0.42, "rev-vdW-DF2": 0.35, "optB88-vdW": 0.47, "HSE06-D3(BJ)": 0.4, "ωB97M-V": 0.45, "spread": "0.12 eV (29%)"}, "vibrations": "estimated", "log10_prefactor_per_second_at_250_C": 12.6}, "log10_rate_of_the_fastest_reaction_per_site_per_second": {"r²SCAN+rVV10": [-17.5, -14.3, -12.1], "rev-vdW-DF2": [-19.6, -16.0, -13.5], "optB88-vdW": [-14.8, -12.1, -10.2], "HSE06-D3(BJ)": [-17.6, -14.4, -12.2], "ωB97M-V": [-14.0, -11.4, -9.7], "spread": [5.6, 4.6, 3.8]}}}, "precursor_on_a_layer_with_one_molecule_missing": {"Ru(0001)": {"cell": "1.57 nm², with 177 atoms in the slab and its layer, 2×2 k-points and a cutoff of 540 eV", "doubts": ["Some of these results are doubtful; see the notes after them."], "whole_molecule": {"held_by": "no bond or hydrogen bond, going by distances", "shortest_distances_Å": {"its C to an inhibitor's H": 2.66}, "height_of_its_Ru_above_the_undisturbed_layer's_highest_heavy_atom_Å": 2.7, "bader_charge_of_the_bound_molecule_e": -0.02, "binding_energy_eV": {"r²SCAN+rVV10": -0.47, "rev-vdW-DF2": -0.32, "optB88-vdW": -0.59, "spread": "0.27 eV (57%)"}, "vibrations": "estimated", "desorption": {"log10_rate_constant_per_second": {"r²SCAN+rVV10": ["at once", "at once", "at once"], "rev-vdW-DF2": ["at once", "at once", "at once"], "optB88-vdW": [11.9, 13.0, "at once"]}}}, "fastest_reaction_by_r²SCAN+rVV10_at_250_C": {"equation": "Ru(tmm)(CO)₃ → C₇H₅O₃Ru* + H*, by C–H scission", "doubts": ["Some of these results are doubtful; see the notes after them."], "sort": "scission of one of its C–H bonds", "lengths_at_its_top_Å": {"C–H, parting": 1.56}, "barrier_eV": {"r²SCAN+rVV10": 1.99, "rev-vdW-DF2": 2.15, "optB88-vdW": 2.32, "spread": "0.33 eV (17%)"}, "top_eV": {"r²SCAN+rVV10": 1.52, "rev-vdW-DF2": 1.83, "optB88-vdW": 1.74, "spread": "0.31 eV (20%)"}, "reaction_energy_eV": {"r²SCAN+rVV10": 1.07, "rev-vdW-DF2": 1.43, "optB88-vdW": 1.35, "spread": "0.36 eV (34%)"}, "vibrations": "estimated", "log10_prefactor_per_second_at_250_C": 11.5, "notes_on_the_results": {"doubts": ["By r²SCAN+rVV10 at 250 °C its H could return within a second, so its rate holds only if that H is carried off."]}}, "log10_rate_of_the_fastest_reaction_per_site_per_second": {"r²SCAN+rVV10": [-18.5, -15.4, -13.2], "rev-vdW-DF2": [-22.2, -18.3, -15.7], "optB88-vdW": [-21.0, -17.2, -14.5], "spread": [3.7, 2.9, 2.5]}, "other_reactions": [{"equation": "[C₂H₃O₂]* + Ru(tmm)(CO)₃ → [C₂H₃O₂]Ru(tmm)(CO)₂* + CO, where the inhibitor's group is in square brackets", "doubts": ["Its by-product was started where a simple model of dispersion holds it well, so it may bind more strongly elsewhere on the surface.", "Some of these results are doubtful; see the notes after them."], "r²SCAN+rVV10": {"reaction_energy_with_the_by_product_in_the_gas_eV": 1.53}, "notes_on_the_results": {"doubts": ["Its saddle wasn't followed down to the reactants and the products."]}}], "notes_on_the_results": {"doubts": ["The search moved inhibitors by up to 2.1 Å across the face, and the energies include that. No barrier to those moves was calculated, so the layer may block more than this shows."]}}, "ZrO₂": {"cell": "1.33 nm², with 151 atoms in the slab and its layer, 1×1 k-points and a cutoff of 540 eV", "not_searched": ["The clean face's reaction Ru(tmm)(CO)₃ → RuC₇H₆O₃*, with new covalent bonds wasn't searched here."], "whole_molecule": {"held_by": "no bond or hydrogen bond, going by distances", "shortest_distances_Å": {"its C to the face's Zr": 3.17}, "height_of_its_Ru_above_the_undisturbed_layer's_highest_heavy_atom_Å": 1.1, "bader_charge_of_the_bound_molecule_e": -0.01, "binding_energy_eV": {"r²SCAN+rVV10": -0.91, "rev-vdW-DF2": -0.74, "optB88-vdW": -1.04, "HSE06-D3(BJ)": -1.0, "ωB97M-V": -1.0, "spread": "0.30 eV (33%)"}, "vibrations": "estimated", "desorption": {"log10_prefactor_per_second_at_250_C": 17.6, "log10_rate_constant_per_second": {"r²SCAN+rVV10": [8.0, 9.9, 11.1], "rev-vdW-DF2": [10.1, 11.5, 12.5], "optB88-vdW": [6.5, 8.6, 10.0], "HSE06-D3(BJ)": [6.9, 9.0, 10.3], "ωB97M-V": [6.9, 9.0, 10.3], "spread": [3.6, 2.9, 2.5]}}}, "fastest_reaction_by_r²SCAN+rVV10_at_250_C": {"equation": "Ru(tmm)(CO)₃ → Ru(tmm)(CO)₂* + CO", "sort": "loss of its CO to the gas", "reaction_energy_with_the_by_product_in_the_gas_eV": {"r²SCAN+rVV10": 1.27, "rev-vdW-DF2": 1.43, "optB88-vdW": 1.09, "HSE06-D3(BJ)": 1.11, "ωB97M-V": 0.9, "spread": "0.53 eV (42%)"}, "desorption_barrier_of_the_by_product_eV": {"r²SCAN+rVV10": 0.34, "rev-vdW-DF2": 0.23, "optB88-vdW": 0.34, "HSE06-D3(BJ)": 0.25, "ωB97M-V": 0.35, "spread": "0.12 eV (35%)"}, "vibrations": "estimated", "notes_on_the_results": {"doubts": ["Its energy rises all the way to its products, with no transition state."]}}, "log10_rate_of_the_fastest_reaction_per_site_per_second": {"r²SCAN+rVV10": [-13.0, -10.3, -8.5], "rev-vdW-DF2": [-15.6, -12.6, -10.6], "optB88-vdW": [-10.8, -8.5, -7.1], "HSE06-D3(BJ)": [-11.6, -9.4, -7.8], "ωB97M-V": [-8.5, -6.7, -5.5], "spread": [7.1, 5.9, 5.1]}, "other_reactions": [{"equation": "O–H* + Ru(tmm)(CO)₃ → O–Ru(CO)₃(tmm·H)*", "notes_on_the_results": {"doubts": ["At 250 °C its product mostly falls back."]}}, {"equation": "[C₂H₃O₂]* + Ru(tmm)(CO)₃ → [C₂H₃O₂]Ru(tmm)(CO)₂* + CO, where the inhibitor's group is in square brackets", "doubts": ["Some of these results are doubtful; see the notes after them."], "r²SCAN+rVV10": {"reaction_energy_with_the_by_product_in_the_gas_eV": 0.9}, "notes_on_the_results": {"doubts": ["Its saddle wasn't followed down to the reactants and the products."]}}]}}, "comparison": {"about": "These are calculated steps on ideal slabs, and no forecast of whether or where a film grows, even where the methods agree. A rule that we built on such steps called 22 of 50 published cases of selective deposition rightly (44%), where always saying “no selectivity” gets 25. What follows comes from the same states as the rates above. The precursor's uptake is how often an empty site gains it for at least a second. Where the bound molecule stays that long, every collision is assumed to count, less any that a calculated saddle before that state turns back. Otherwise it's the collisions times the chance of its likeliest reaction that leaves its central atom there. It has a range where a product can fall back or carry that atom off, or where the whole molecule, if it ignored its neighbours, would fill most sites but leaves within a second, as the further step that uses that state up takes a second or no time. Where r²SCAN+rVV10 has a by-product leave within that second, its calculated exit is the further step, and gives no range. By our own criterion the inhibitor stays where a lone molecule takes the layer's form within 100 s at 100 Pa, and then can't return to the gas within a second. A form that loses an H to a metal, or an acidic one to a bare metallic nitride's N or a metal's adsorbed O (whose hop to the metal is assumed), stays instead unless it's over 0.2 eV uphill in free energy, with that H adsorbed or gone as H₂ at 0.1 Pa, and always where we lack the H's energy. The layer is then taken to be complete, unless heat removes one of its molecules, or takes one over the top of a scission on a metal (other than a β hydrogen's), within a second, which may only thin it, and the precursor then has no rate. Nor has it where a form that wouldn't last crosses such a top, or loses one of two fragments other than H, sooner than it returns to the gas. Otherwise, where no form stays the surface is taken to be clean, though a few molecules may still break there, and where only another form does, whose layer wasn't calculated, the precursor has no rate. A layer is full by our own cut-off on what a further molecule gains, and a missing molecule's site is as it was before the inhibitor came. Further bonds, cross-links and reactions of a molecule's leftover ligands are left out, and only a few sorts of loss were searched. A form that has given off a by-product is assumed not to return, though on a hydroxylated oxide it might, by taking a neighbouring OH's proton.", "the_inhibitor's_fate": {"Ru(0001)": {"note": "These leave out a possible way of decomposing, which wasn't searched.", "r²SCAN+rVV10": ["stays", "stays", "stays"], "rev-vdW-DF2": ["stays", "stays", "stays"], "optB88-vdW": ["stays", "stays", "stays"]}, "ZrO₂": {"note": "These leave out its decomposition, which has no calculated rate.", "r²SCAN+rVV10": ["stays", "stays", "stays"], "rev-vdW-DF2": ["stays", "stays", "stays"], "optB88-vdW": ["stays", "stays", "stays"], "HSE06-D3(BJ)": ["stays", "stays", "stays"], "ωB97M-V": ["stays", "stays", "stays"]}}, "log10_of_the_precursor's_uptake_on_Ru(0001)_over_that_on_ZrO₂": {"without the inhibitor": {"r²SCAN+rVV10": ["5.7 to 10.3", "5.6 to 11.6", "5.5 to 11.1"], "rev-vdW-DF2": ["7.9 to 12.4", "7.3 to 13.4", "6.9 to 12.9"], "optB88-vdW": ["5.9 to 9.1", "5.7 to 10.7", "5.6 to 10.6"], "spread": [3.3, 2.7, 2.3]}}, "at_250_C": {"the inhibitor": "By r²SCAN+rVV10, on Ru(0001) the inhibitor stays, and on ZrO₂ it stays. On Ru(0001) the layer may decompose far sooner than calculated, by a scission that wasn't searched. On ZrO₂ no rate is given for the layer's loss by heat. The film's own surface is like Ru(0001), so in this model further doses of the inhibitor would fare on the film as they do there.", "without the inhibitor": "By r²SCAN+rVV10, on Ru(0001) the precursor binds by 4.2 eV and stays, and is assumed to be taken up at every collision, which is an upper limit, as any barrier on its way in is left out. On Ru(0001) its bound state already has a bond far longer than in the gas, and so is partly reacted. On ZrO₂ the precursor is taken up by reacting (O–H* + Ru(tmm)(CO)₃ → O–Ru(CO)₃(tmm·H)*), at about 10^-7 s⁻¹, or at about 10^-1 s⁻¹ if the product of another path (Ru(tmm)(CO)₃ → RuC₇H₆O₃*, with new covalent bonds), which can fall back, is used up at once. On ZrO₂ that reaction may have an easier way than the one that is given, so the rate may be too low. Its calculated uptake is at least tenfold faster on Ru(0001) by all 3 methods."}}, "run_times": {"about": "Measured hours of all the calculations that this pair draws on, most of which other records share. A card is a GPU.", "programs": ["dft", "dft", "PET-MAD-S 1.6.0", "dft-python", "simple-dftd3 1.7"], "r²SCAN+rVV10": {"core_hours": 1685.43, "card_hours": 0.59}, "rev-vdW-DF2": {"core_hours": 262.27}, "optB88-vdW": {"core_hours": 272.62}, "HSE06-D3(BJ)": {"core_hours": 24.28, "card_hours": 0.22}, "ωB97M-V": {"core_hours": 203.6, "card_hours": 0.45}, "searches, and other runs": {"core_hours": 827.1, "card_hours": 0.34}}}